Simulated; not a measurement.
{"material": "amorphous La₅₉Si₃₀Zr₁₁ oxide", "nominal_atomic_percent": {"La": 21.81, "O": 63.03, "Si": 11.09, "Zr": 4.07}, "how_its_cells_were_made": "The learned potential PET-MAD-S 1.6 cooled 6 melts of about 100 atoms (starting temperature 3700 to 4500 K) at 82 to 98 K/ps, with its pressure corrected to DFT's, to 45% of their starting temperature, and then to 300 K in a few ps. VASP, in r²SCAN+rVV10 without spin, then relaxed each glass's atoms and volume at 0 K. Springs kept the hot anions from pairing. So fast a quench leaves more disorder than a real glass has, and the composition may really crystallise or unmix.", "cell": "Number 6 of 6. One cell's values scatter about the glass's.", "atoms_in_the_cell": {"La": 22, "O": 63, "Si": 11, "Zr": 4}, "structure": {"method": "A learned potential's quench, last relaxed in r²SCAN+rVV10 by our DFT code.", "cubic_cell_side_angstrom": 11.423, "positions_angstrom": {"La": [[10.34, 11.25, 8.83], [10.7, 9.7, 4.65], [4.05, 1.96, 7.48], [1.82, 6.94, 5.55], [4.06, 7.65, 11.05], [1.56, 5.34, 1.15], [2.53, 5.17, 8.6], [11.18, 7.6, 10.02], [2.3, 0.1, 10.47], [9.96, 3.27, 8.88], [3.08, 3.1, 4.22], [1.85, 9.08, 2.13], [7.1, 5.27, 8.97], [4.6, 3.55, 0.03], [0.78, 1.38, 2.4], [7.71, 8.22, 10.74], [7.38, 7.2, 4.16], [7.34, 1.32, 11.16], [7.55, 3.3, 5.2], [7.91, 4.78, 1.07], [6.02, 11.03, 4.77], [5.41, 8.41, 7.49]], "O": [[7.83, 10.32, 0.87], [5.83, 6.04, 2.83], [7.43, 9.14, 5.84], [0.42, 1.65, 9.93], [3.76, 4.42, 2.17], [3.62, 6.74, 7.06], [8.32, 1.01, 8.74], [10.17, 3.3, 5.5], [6.44, 6.24, 6.33], [9.6, 0.71, 11.15], [6.58, 2.89, 1.14], [5.91, 1.92, 9.14], [3.67, 5.75, 4.41], [6.45, 1.18, 6.67], [2.86, 3.98, 6.52], [8.53, 4.91, 3.76], [3.23, 5.42, 10.77], [0.63, 11.01, 0.79], [9.86, 9.46, 10.41], [10.69, 8.6, 1.52], [9.51, 5.21, 7.68], [6.19, 5.29, 11.12], [10.67, 5.95, 2.15], [3.24, 1.13, 2.38], [4.91, 4.46, 8.16], [8.37, 7.18, 1.62], [7.7, 3.25, 7.59], [3.81, 1.05, 5.26], [5.64, 11.24, 2.0], [2.71, 11.4, 8.06], [9.98, 2.52, 2.91], [1.04, 1.92, 4.98], [0.91, 9.81, 9.06], [11.02, 5.82, 5.43], [7.75, 1.28, 3.88], [5.79, 7.42, 9.52], [1.51, 7.52, 0.04], [9.11, 6.51, 10.31], [9.74, 10.06, 6.88], [0.58, 4.33, 10.0], [5.29, 3.53, 5.22], [4.54, 10.07, 6.22], [5.8, 8.78, 0.78], [3.33, 6.95, 2.05], [9.83, 11.31, 2.69], [8.38, 3.52, 10.43], [9.44, 7.57, 6.58], [3.68, 9.83, 3.69], [9.59, 7.85, 3.76], [0.94, 8.17, 4.02], [4.43, 1.06, 11.42], [3.41, 10.32, 0.78], [1.12, 10.85, 3.8], [0.36, 6.67, 7.72], [10.08, 0.8, 4.98], [2.74, 2.79, 9.52], [11.03, 1.61, 7.32], [7.82, 8.86, 8.39], [1.81, 9.38, 6.53], [0.97, 4.05, 3.15], [1.69, 2.86, 0.52], [3.35, 8.97, 8.91], [6.86, 9.36, 3.23]], "Si": [[2.23, 9.81, 8.06], [6.52, 9.84, 1.74], [11.05, 1.93, 5.75], [8.58, 8.94, 6.98], [9.3, 1.17, 3.55], [10.4, 6.27, 6.89], [4.24, 5.85, 2.85], [4.17, 0.24, 1.39], [1.32, 2.92, 10.36], [9.86, 7.39, 2.22], [7.1, 1.78, 8.02]], "Zr": [[4.75, 5.18, 6.27], [10.55, 4.53, 3.86], [10.03, 10.53, 0.74], [2.8, 10.72, 5.1]]}}, "density": {"method": "The volume that VASP's r²SCAN+rVV10 gave after the learned potential's quench.", "known_error": "It was 4% from the measured density (root mean square) in 45 oxide glasses and dense films.", "g_per_cm3": 5.28}, "thermal_conductivity": {"method": "Calculated by the harmonic theory of Allen and Feldman, in r²SCAN+rVV10 without spin, by our plane-wave PAW DFT code. That relaxed the cell's atoms again at its volume, to 0.003 eV/Å, and found its force constants by perturbation theory, at 500 eV and Γ. They were interpolated to 4×4×4 wavevectors, with the long-ranged forces of the Born charges. A mode's diffusivity sums its couplings to the others by the heat flux, and we gave that sum's delta function a Gaussian's standard deviation of 0.99 meV, which is four spacings of the lower half of the modes. The modes have Bose–Einstein statistics, and the structure is frozen at every temperature. Anharmonicity, the long free paths of sound waves, any electrons' heat and a film's interfaces are left out.", "known_error": "It usually reads low, and it failed its check on films. For about 55 bulk oxide glasses at room temperature, it gave a median 0.8 of the measured value, and 0.65 to 1.1 for eight in ten. About a quarter of those were measured as diffusivities, which we multiplied by our own heat capacities. For 19 oxide and nitride films the median was 0.8 too, but that range was 0.5 to 1.6, and it predicted the changes between one laboratory's films no better than assuming none. In–Zn and In–Ga–Zn oxides read 0.45 to 0.75, and no oxide of Hf or Zr could be checked. Other temperatures are nearly unchecked, and the cold values can be much lower still, as Si₃N₄'s was at 100 K.", "cautions": ["Some of these results are doubtful; see the notes after them."], "at_300_k_w_per_m_k": 0.661, "along_x_y_and_z_at_300_k_w_per_m_k": [0.672, 0.634, 0.675], "by_temperature_w_per_m_k": {"100 K": 0.38, "150 K": 0.495, "200 K": 0.572, "250 K": 0.624, "300 K": 0.661, "400 K": 0.706, "500 K": 0.731, "600 K": 0.747}, "notes_on_the_results": {"cautions": ["In this cell, some interpolated modes away from Γ are imaginary, and are left out."]}}, "dielectric_response": {"method": "Perturbation theory in r²SCAN+rVV10 by our DFT code, on a shifted 2×2×2 mesh, with the ions' part from the harmonic modes at Γ. One soft mode can dominate that part in a cell.", "known_error": "These weren't themselves checked against measurements. In 356 oxide cells both constants were a median 2% above those of a method in VASP, whose static constant erred by about 25% against measured oxides. That one was 1.6 to 1.8 times too high for five of nine films with much La or Zr, and only 0.4 to 0.6 of the four highest measured constants, those of Nb₂O₅, SrTa₂O₆, LaLuO₃ and a bismuth borate.", "electronic_dielectric_constant": 3.69, "static_dielectric_constant": 18.8, "mean_born_charges_e": {"La": 4.06, "O": -2.28, "Si": 3.24, "Zr": 4.67}}, "run_times": ["r²SCAN+rVV10 relaxation, perturbation theory with a field and Allen–Feldman sums in our DFT code (100 atoms): 619 s on 16 vCPUs (AMD EPYC)."]}